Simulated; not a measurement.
{"step": "cyclo[CH(SiH3)CHCHCHCH]* → (Cp)* + SiH3*", "abbreviations": {"Cp": "cyclopentadienyl, C5H5"}, "face": "tetragonal MoSi₂(110)", "about": "Part of a network of reactions for the thermal atomic layer deposition of MoSi2 on itself. The slab was cut from the crystal at rev-vdW-DF2's lattice (a = 3.215, c = 7.867 Å), and is 6.8 Å thick, with its lowest 50% of atoms held and Mo and Si outermost. In rev-vdW-DF2 its surface energy is 8% above that of the lowest face that was tried, (112), at chemical potentials midway between those of the film's equilibria with its two neighbouring solids. In rev-vdW-DF2's tests of this slab with Cl, CO and an adatom, a finer k-mesh than the energies' moved an energy of adsorption by up to 0.005 eV (0.2%), a wider cell (where the site was the same) by 0.007 eV (0.3%), and more held layers by 0.04 eV (2.1%), where the percentages are of those energies' mean size. The film is taken to be this form of the crystal, though it may grow in another, or be amorphous.", "method": "Plane-wave PAW DFT in our DFT code. rev-vdW-DF2 made the structures and vibrations, from starts that learned potentials proposed, and r²SCAN+rVV10, optB88-vdW and RPBE are single points on those structures. optB88-vdW is close kin to rev-vdW-DF2, so their agreement shows little, and RPBE has no dispersion, so it binds large fragments too weakly. A star marks what is adsorbed. Each fragment is alone in its cell on a clean face, where a film that grows is crowded and rough. Energies are electronic, with no zero-point energy unless they say so. The slab is Mo28Si56, with its lowest 42 atoms held, in a cell of 1.25 nm² by 25 Å, with a dipole correction. Its k-mesh is 2×2 shifted for structures and 3×3 for energies, which are extrapolated from a Gaussian smearing of 0.2 eV. Each energy had a search for lower electronic states. rev-vdW-DF2's also tested for a magnet, and the other methods have spin only where it found one. Wavenumbers are with the slab held still, so by the reduced mass the stretch of a bond to one of its atoms is too low, by up to about half where that atom is much the lighter. Reactants and products are each at their lowest found, and apart, from runs that aren't among those timed here. For a metal complex that any cycle doses, a whole silane, H2, O2, O3 and N2O, that is only among the forms in which it lands from the gas. Free molecules and solids were relaxed in rev-vdW-DF2 too, in cells and meshes of their own, and each method has one cutoff for them and the slab. Atoms count as bonded within 1.22 times the sum of their covalent radii plus 0.1 Å, and hollows of different stacking aren't told apart.", "search": "The learned potential PET-MAD began 18 scans and 40 guesses with the bonds half made, and refined the lowest, which it also tried at 24 other places. Another learned potential climbed from 32 copies of the lowest tops. A second search began from a low pose of cyclo[CH(SiH3)CHCHCHCH]* that DFT had relaxed. DFT tried 3 of the lowest paths, and a lower one may exist. Moves between sites and conformers are taken to be faster than the step. One calculator jumped between all these structures, which is the likely cause of any warning on its trajectory's energy.", "known_errors": ["Against 15 barriers of small molecules on Ru, Rh, Ir and NiAl, derived from measurements (three are those of functionals that match molecular beams, one of them RPBE), the mean absolute error was 0.41 eV (46% of the mean size) in rev-vdW-DF2, 0.50 (55%) in r²SCAN+rVV10, 0.35 (39%) in optB88-vdW and 0.16 (18%) in RPBE. On average rev-vdW-DF2 put the 7 from the gas 0.56 eV (77%) too low, the 5 splittings on the surface 0.29 eV (31%) too low and the 3 recombinations 0.28 eV (22%) too high. In rev-vdW-DF2, 29 differences between them of over 0.2 eV (0.87 on average) were 58% off, and 86% had the right sign. So rev-vdW-DF2 missed our pass mark (0.2 eV and 25%, with differences under 50% off and 85% right in sign). RPBE met it. Trends between faces are barely tested. No measured case had a halogen, a precursor or a large ligand, or was on Mo or a silicide.", "A random 162 steps were searched again on PET-MAD alone, about three times as hard and from another seed. In rev-vdW-DF2 its top was over 0.1 eV lower (about 14% of a typical barrier) in 24, and that much higher in 11. Only 10 of the lower ones were converged saddles that lead to the products, and those were at most 0.5 eV lower.", "As a test of the program alone, VASP made r²SCAN+rVV10 single points on the same structures for 1099 steps of smaller fragments without spin. Its barriers differed from our DFT code's by a mean 0.004 eV (0.6% of their mean size), and by at most 0.03."], "outcome": "The top is a saddle that was converged on DFT's forces, with a negative curvature along its mode. DFT relaxations from its two sides gave the structures before and after it. Those could stop at 0.05 eV/Å, so either may be a shelf and no true minimum.", "top_above_the_reactants_eV": {"rev-vdW-DF2": 1.08, "r²SCAN+rVV10": 1.19, "optB88-vdW": 1.15, "RPBE": 1.11, "range": "0.11 eV, 10% of their mean size (0.11 eV without RPBE)"}, "top_above_the_free_molecule_eV": {"rev-vdW-DF2": -1.39, "r²SCAN+rVV10": -1.42, "optB88-vdW": -1.09, "RPBE": 0.38, "range": "1.80 eV, 168% of their mean size (0.33 eV without RPBE)", "signs": "differ, but only by RPBE's"}, "reaction_energy_eV": {"rev-vdW-DF2": 0.28, "r²SCAN+rVV10": 0.35, "optB88-vdW": 0.25, "RPBE": 0.19, "range": "0.16 eV, 60% of their mean size (0.10 eV without RPBE)", "signs": "agree"}, "rates": {"about": "By transition-state theory, at kT/h over the highest in free energy of the top and the two sides, with no tunnelling, diffusion or count of equivalent paths. Where two fragments meet, a constant is per site, and is to be multiplied by both coverages. The adsorbate's atoms vibrate harmonically on a rigid slab, with imaginary modes and those under 50 cm⁻¹ raised to that, which understates the entropy of what is loosely bound.", "°C": [200, 300, 400], "forward": {"rev-vdW-DF2_zero_point_change_to_the_top_eV": -0.1, "rev-vdW-DF2_prefactor_over_the_top_at_300_°C_per_s": "1.6e+13", "log10_rate_constant_per_s": {"rev-vdW-DF2": [2.7, 4.6, 6.0], "r²SCAN+rVV10": [1.5, 3.6, 5.1], "optB88-vdW": [1.9, 4.0, 5.4], "RPBE": [2.3, 4.3, 5.7], "range": [1.2, 1.0, 0.9], "range_without_RPBE": [1.2, 1.0, 0.9]}}, "backward": {"rev-vdW-DF2_zero_point_change_to_the_top_eV": -0.1, "rev-vdW-DF2_prefactor_over_the_top_at_300_°C_per_s": "7.6e+12", "log10_rate_constant_per_s": {"rev-vdW-DF2": [5.3, 6.7, 7.7], "r²SCAN+rVV10": [4.9, 6.4, 7.4], "optB88-vdW": [4.3, 5.8, 6.9], "RPBE": [4.1, 5.7, 6.8], "range": [1.2, 1.0, 0.9], "range_without_RPBE": [1.0, 0.9, 0.8]}}, "from_the_gas": {"about": "Of an ideal gas that is trapped at every collision, and then either leaves or takes this step, on 15 sites a nm².", "collisions_per_site_and_s_at_10_Pa": [8200.0, 7500.0, 6900.0], "log10_chance_per_collision": {"rev-vdW-DF2": [0.0, 0.0, 0.0], "r²SCAN+rVV10": [0.0, 0.0, 0.0], "optB88-vdW": [0.0, 0.0, 0.0], "RPBE": [-9.5, -8.9, -8.4], "range": [9.5, 8.9, 8.4], "range_without_RPBE": [0.0, 0.0, 0.0]}}}, "in_rev-vdW-DF2": {"apart": {"cyclo[CH(SiH3)CHCHCHCH]*": "Si to 1 Mo; H to 1 Mo; C to 1 Si (×2); C to 1 Mo (×2)", "(Cp)*": "C to 1 Mo (×3); C to 1 Si (×2)", "SiH3*": "Si to 1 Mo and 1 Si; H to 1 Mo"}, "along_the_path": {"before": {"eV_against_the_top_on_the_structures_mesh": -0.14, "parting_Si1–C5_Å": 2.01, "bonded": "Si to 1 Mo and 1 Si; H to 1 Mo; C to 1 Mo and 1 Si; C to 1 Si; C to 1 Mo (×2)"}, "top": {"eV_against_the_top_on_the_structures_mesh": 0.0, "parting_Si1–C5_Å": 2.3, "bonded": "Si to 1 Mo and 1 Si; H to 1 Mo; C to 1 Si; C to 1 Mo and 1 Si (×2); C to 1 Mo"}, "after": {"eV_against_the_top_on_the_structures_mesh": -0.41, "parting_Si1–C5_Å": 3.16, "bonded": "Si to 1 Mo and 1 Si; H to 1 Mo (×2); C to 1 Mo and 1 Si (×2); C to 1 Mo"}}, "at_the_top": {"bonds_to_the_slab_Å": {"Si1–Si(s)": [2.44], "Si1–Mo(s)": [2.7], "H4–Mo(s)": [1.81], "C7–Si(s)": [2.37], "C9–Si(s)": [2.05], "C9–Mo(s)": [2.59], "C11–Si(s)": [2.17], "C11–Mo(s)": [2.43], "C13–Mo(s)": [2.26]}, "own_bonds_Å": {"Si1–H2": 1.5, "Si1–H3": 1.5, "Si1–H4": 1.77, "Si1–C5": 2.3, "C5–C7": 1.45, "C7–C9": 1.47, "C9–C11": 1.51, "C5–C13": 1.49, "C11–C13": 1.49}, "bader_charge_e": -1.35, "bader_charges_e": {"Si1": 1.7, "C5": -0.22, "C7": -0.14, "C9": -0.48, "C11": -0.42, "C13": -0.19}, "work_function_eV": {"clean": 4.45, "with_it": 4.13}, "d_band_centre_of_the_bonded_atoms_when_clean_eV": -0.11, "largest_move_of_a_slab_atom_Å": 0.2, "wavenumbers_cm-1": "166i 110 113 146 217 252 268 318 372 450 479 530 554 625 661 704 733 774 795 823 854 872 903 919 928 953 966 1006 1022 1169 1178 1233 1251 1307 1572 2067 2104 2591 2889 2956 3065 3098", "structure_Å": "Si1 0.00 0.00 2.19; H2 1.10 0.67 2.97; H3 -1.15 -0.36 3.08; H4 -0.74 1.55 1.77; C5 1.16 -1.94 2.62; H6 0.92 -1.63 3.65; C7 0.72 -3.28 2.29; H8 -0.23 -3.72 2.61; C9 1.84 -4.07 1.76; H10 1.96 -5.15 2.07; C11 3.04 -3.16 1.75; H12 3.97 -3.52 2.24; C13 2.57 -1.82 2.18; H14 3.24 -1.17 2.74; Si(s) 0.32 -1.07 0.02; Mo(s) -0.50 1.46 -0.02; Si(s) 1.05 -3.50 -0.05; Mo(s) 2.04 -5.90 -0.06; Si(s) 3.86 -3.96 -0.09; Mo(s) 2.93 -1.52 -0.04"}}, "run_times": ["a search for a fragment's poses with the learned potential PET-MAD (98 atoms): 1,475 s on 16 vCPUs (AMD EPYC).", "a search for a step's saddles with the learned potential PET-MAD, 2 runs (98 atoms): 1,262 to 1,268 s each on 16 vCPUs (AMD EPYC, Intel Xeon).", "rev-vdW-DF2 search for a saddle and its ends in our DFT code, with the learned potential PET-MAD choosing the steps, 2 runs (98 atoms): 3,965 to 4,945 s each on 16 vCPUs (AMD EPYC, Intel Xeon).", "rev-vdW-DF2 relaxation of a slab in our DFT code (84 atoms): 23 s on 16 vCPUs (AMD EPYC).", "rev-vdW-DF2 single point on a slab in our DFT code, with a search for lower electronic states, 3 runs (84 to 98 atoms): 23 to 413 s each on 16 vCPUs (AMD EPYC, Intel Xeon).", "r²SCAN+rVV10 single point on a slab in our DFT code, with a search for lower electronic states, 2 runs (84 to 98 atoms): 89 to 331 s each on 16 vCPUs (AMD EPYC, Intel Xeon).", "optB88-vdW single point on a slab in our DFT code, with a search for lower electronic states, 2 runs (84 to 98 atoms): 34 to 83 s each on 16 vCPUs (AMD EPYC, Intel Xeon).", "RPBE single point on a slab in our DFT code, with a search for lower electronic states, 2 runs (84 to 98 atoms): 37 to 75 s each on 16 vCPUs (AMD EPYC, Intel Xeon).", "searches for saddles and their ends with a learned potential, and not DFT (98 atoms): 28 s on one shared H100.", "rev-vdW-DF2 force constants of an adsorbate by finite differences in our DFT code, 3 runs (98 atoms): 347 to 509 s each on 16 vCPUs (AMD EPYC, Intel Xeon)."]}